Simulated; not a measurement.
{"formula": "Sr3AlGe3", "space_group": "C2/m", "property": "optical response and colour of a metal", "method": {"name": "r²SCAN", "program": "dft", "known_error": "In our tests on 21 metals, its reflectance near 633 nm missed the measured one by 4 percentage points in the median, but by 19 to 28 in copper, TiN and AuAl₂, and in an earlier test by 38 in VN."}, "notes": ["The spectrum is that of independent particles, without local fields or spin–orbit coupling. The free electrons' damping isn't calculated, but taken as 0.1 eV. The transitions between bands are smeared by 0.1 eV, and their lifetimes, which would smooth peaks and dips, are left out.", "A reflectance is a flat surface's at normal incidence, and the colour is that of its mirror reflection in daylight. They and ε are means over polarisations. The film is free-standing and has that mean ε, and the sunlight is AM1.5G. The sphere is far smaller than the wavelength, and a value for a range is a mean over photon energy.", "The lowest plasmon is taken as the first energy at which ε₁ rises through zero with an ε₂ under 2, or under 5 if that zero is sharp. The strongest peak of energy loss can lie far higher. Over 8 eV ε₁ often grazes zero, so the plasmon can be many eV wide, and another zero could have counted. Its energy hasn't been tested against measurement."], "structure": {"cell": {"a": 11.837, "b": 4.652, "c": 14.623, "beta": 110.03}, "sites": [["Sr", "4i", 0.0188, 0, 0.3844], ["Sr", "4i", 0.1027, 0, 0.9223], ["Sr", "4i", 0.2325, 0, 0.2261], ["Al", "4i", 0.2787, 0, 0.603], ["Ge", "4i", 0.3327, 0, 0.4473], ["Ge", "4i", 0.3999, 0, 0.9239], ["Ge", "4i", 0.4686, 0, 0.77]], "relaxed_in": "r²SCAN", "starting_structure": "a calculated one from the Alexandria database"}, "values": {"unscreened_plasma_energy_of_free_electrons_eV": 1.52, "least_unscreened_plasma_energy_over_polarisations_eV": 1.16, "polarisation_of_plasmon_and_onset": "in the direction in which the crystal conducts best", "lowest_plasmon_eV": 12.42, "interband_onset_eV": null, "reflectance_percent": {"450 nm": 45, "550 nm": 45, "633 nm": 44, "650 nm": 43}, "permittivity_at_633_nm": {"ε1": 10, "ε2": 14}, "interband_ε2": {"0.5 eV": 18, "0.75 eV": 24, "1 eV": 13, "1.25 eV": 13, "1.5 eV": 13, "2 eV": 14, "3 eV": 16, "5 eV": 6.1}, "colour_CIELAB": {"L*": 72, "a*": 0, "b*": -1, "C*": 1}, "sunlight_absorbed_by_an_opaque_piece_percent": 56, "daylight_through_a_10_nm_film_percent": 28, "width_of_hyperbolic_range_eV": 0.0, "absorption_of_a_small_sphere_in_water_um2_per_um3": {"400 to 700 nm": 12, "700 to 1350 nm": 5.2}, "mean_interband_ε2_from_800_to_2500_nm": 16}, "ground_state": {"method": "r²SCAN", "program": "dft", "energy_above_hull_meV_per_atom": 26, "magnetic_order": "none"}, "notes_on_the_results": {"notes": ["The free electrons' plasma energy is 1.52 eV (2.0 along b, 1.2 at 52° from c and 1.2 at 32° from a). The plasmon is given for light polarised in the direction in which the crystal conducts best. That polarisation's ε₁ first rises through zero at 0.42 eV, but with an ε₂ of 36 that is too damped to count as a plasmon. The lowest zero that is sharp, or has little loss, is the plasmon at 12.42 eV.", "Up to 8 eV, the mean ε₂ of the transitions between bands has local peaks of 24 at 0.7 eV and 16 at 2.9 eV. For light polarised in the direction in which the crystal conducts best, the ε₂ of the transitions between bands is already over 1 at 0.3 eV, the lowest energy that is looked at, so no onset is given. A clear window, in which it stays under 1 just above the plasmon, is looked for only where the plasmon lies under 5 eV.", "At 633 nm, depending on the polarisation, the reflectance runs from 42 to 47%, a contrast of 5 points.", "The absorption of a small sphere of it in water has no strong, clear peak between 0.5 and 5 eV, but rises to 88 μm² per μm³ by 5 eV. The sphere's plasmon needs ε₁ near −3.5 and a small ε₂.", "From 2.80 eV to 3.85 eV, ε₁ is negative for one polarisation and positive for another, and that is the widest of several such stretches. But to count as hyperbolic it has to be larger in size than ε₂ in both, and no such range is 0.05 eV wide. Within that stretch it comes nearest at 3.18 eV, where ε is −4.4 + 16i at 35° from c and 3.5 + 12i along b."]}, "run_times": {"this_property": ["r²SCAN single point with independent-particle optics (14 atoms, 180 k-points, 210 bands, k·p interpolation between the k-points): 76 s on 16 vCPUs (Intel Xeon)."]}}